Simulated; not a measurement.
{"material": "amorphous SiO₂/largely crystalline HfO₂ with an oxide layer of 75% B and 25% Lu", "family": "dipole layers between amorphous silica and largely crystalline hafnia", "design": {"dopant": "Lu", "codopant": "B", "share": 75}, "added_cations_1e14_per_cm2": {"B": 5.44, "Lu": 1.81}, "method": "Learned potentials made this structure. NEP89 quenched the two films, and PET-MAD relaxed them, and then, with every mass set to 25 u, melted the middle of the stack at 5000 K, held it at 3200 K for 4.5 ps, cooled it to 1400 K in 9 ps and then to 100 K, and relaxed it. r²SCAN at 500 eV (PAW, Γ point, dipole correction) then relaxed it for up to 12 steps, towards 0.12 eV/Å. Atoms tagged 0 stayed where the potentials put them, and those tagged 2 moved as one body. The undoped stacks' and crystalline oxides' values were calculated beforehand in the DFT code, with the same PAW files. A threshold shift is the vacuum step of a blank, which is the same stack with a layer of HfO₂, less this stack's.", "check_against_measurements": "This method missed its check: for six elements, differences between mean shifts were 0.32 V off, where 0.25 was allowed and predicting no change gives 0.44. That supports a large change's direction, and not its size. The other quantities are unchecked. No measured shift was compared for B. No measured shift was compared for Lu.", "limits": "There is no silicon channel, gate metal or fixed charge, and the layer was put at the interface by hand. The potentials have no explicit long-range electrostatics. PET-MAD's energies favour large dipoles more than r²SCAN's do, so it probably exaggerates differences between layers. The slab's free faces can set its gap. The melt's height is fixed by an assumed volume for each oxide, which the added thickness mostly repeats.", "note": "This is one small glass. Its step scatters from glass to glass by 0.6 to 1.2 V, depending on the layer, so only the mean of many is a prediction. A state's shares are as the DFT code divides it among the atoms, and another division would give other shares.", "zero_of_the_shifts": "The blank only adds HfO₂ to HfO₂, which should shift nothing, yet its vacuum step lies 0.26 ± 0.05 V from that of the stack with no layer, for an unknown cause. So the zero of these shifts is unsure by about that much, and those from the blank were mostly more negative than the measured ones. This layer's mean shift is negative from the blank and positive from the stack with no layer, so the calculation doesn't show which way it moves a threshold.", "threshold_shift_of_all_cells_V": {"mean": -0.133, "standard_error": 0.079, "cells": 128, "mean_from_the_stack_with_no_layer": 0.132}, "r2SCAN": {"vacuum_step_hafnia_less_silica_eV": -0.838, "slab_gap_eV": 4.426, "highest_filled_state_shares": {"O": 0.96, "Si": 0.0, "Hf": 0.04, "B": 0.0, "Lu": 0.0}, "lowest_empty_state_shares": {"O": 0.4, "Si": 0.0, "Hf": 0.59, "B": 0.0, "Lu": 0.0}, "threshold_shift_V": -0.781, "largest_force_left_eV_per_angstrom": 0.104, "dopants": {"B": {"effective_coordination_number": 3.31, "oxygen_bond_angstrom": 1.404, "share_of_its_oxygens_on_Si": 0.12, "share_of_its_oxygens_on_Hf": 0.62}, "Lu": {"effective_coordination_number": 4.85, "oxygen_bond_angstrom": 2.193, "share_of_its_oxygens_on_Si": 0.3, "share_of_its_oxygens_on_Hf": 0.5}}, "Si_O_Si_bridges": 45, "oxygens_on_one_Si": 6, "O_O_bonds": 0}, "structure_from_the_learned_potentials": {"cell_angstrom": [10.5, 10.5, 29.0], "elements": "O O O O O O Si Si O Si Si O Si Si O O O Si O O O O O Si O Si O O O O O O Si O O Si Si Si O Si O O O O Si O O O Si O O Si Si Si O Si O O O Si O Si O O O Si O O O Si O O O Hf O Hf O O Hf O O O O O Hf Hf O O O O O O Hf O Hf O O O O Hf O O O O O O Hf Hf Hf Hf O O Hf O O O Hf Hf O O O Hf O O O Hf Hf Hf O Hf O O O Hf Hf O O Hf O O O O O Hf O O O B B O O O B O Lu O Lu B B O B O O O", "tags": "01001011010111000000111110000110010111011001010100001110001000111111111121122112221212221211211211112221111212112222212221212222212112111211211111111111111111111111", "positions_angstrom": [[6.141, 8.973, 7.51], [5.369, 0.318, 15.476], [9.391, 1.949, 9.27], [10.166, 5.298, 6.464], [0.991, 7.779, 10.127], [6.963, 2.756, 8.623], [8.333, 3.212, 9.402], [8.84, 9.354, 12.451], [1.742, 6.793, 5.692], [4.416, 8.692, 10.644], [8.683, 5.002, 7.07], [8.736, 0.068, 11.354], [7.777, 3.792, 12.538], [1.401, 5.976, 14.124], [5.403, 3.307, 6.665], [3.148, 7.397, 7.869], [1.824, 9.548, 8.193], [3.17, 6.574, 6.464], [3.683, 3.306, 8.643], [4.172, 9.455, 9.26], [5.835, 9.077, 11.357], [4.945, 2.137, 10.817], [9.415, 6.544, 11.1], [3.89, 3.237, 10.239], [4.293, 7.114, 10.372], [0.199, 6.823, 6.214], [8.494, 9.266, 6.786], [4.538, 7.1, 5.736], [6.724, 8.22, 5.215], [2.437, 2.88, 10.808], [0.324, 4.806, 14.796], [7.877, 6.436, 6.849], [0.592, 8.653, 8.78], [1.139, 3.5, 12.899], [10.077, 9.801, 9.264], [9.016, 0.389, 9.764], [0.282, 7.34, 11.525], [5.029, 9.62, 12.7], [7.638, 0.006, 9.024], [7.892, 6.592, 11.68], [2.96, 5.59, 14.27], [3.407, 5.007, 6.716], [8.854, 4.558, 8.644], [1.121, 6.421, 12.568], [5.357, 8.448, 6.153], [7.65, 5.409, 12.774], [4.016, 9.436, 6.495], [3.572, 9.254, 11.958], [8.147, 7.855, 6.004], [7.968, 3.675, 6.385], [6.979, 1.038, 6.677], [7.304, 10.127, 7.498], [2.154, 2.366, 12.324], [5.263, 5.863, 10.089], [5.493, 0.643, 12.894], [4.506, 4.257, 7.632], [0.11, 7.644, 7.616], [5.345, 5.358, 8.545], [7.861, 8.06, 12.39], [3.329, 9.028, 7.944], [9.567, 7.525, 5.236], [6.842, 2.643, 7.013], [8.063, 3.509, 10.962], [8.999, 3.302, 13.467], [2.506, 10.146, 15.098], [5.125, 2.128, 12.436], [4.538, 4.624, 10.844], [0.965, 7.118, 15.164], [6.762, 6.312, 10.548], [0.024, 3.308, 14.071], [10.377, 8.734, 12.338], [1.498, 0.936, 12.483], [10.26, 3.659, 23.783], [3.445, 9.322, 18.514], [8.754, 10.316, 18.014], [10.258, 10.35, 22.258], [5.008, 9.231, 21.97], [6.718, 4.963, 20.166], [5.128, 6.141, 19.559], [5.007, 6.509, 21.771], [5.009, 3.98, 21.961], [6.756, 3.66, 23.781], [3.387, 2.672, 19.581], [8.508, 9.235, 21.965], [5.068, 1.445, 19.64], [6.758, 5.098, 22.251], [10.26, 6.466, 23.723], [10.256, 1.216, 23.735], [6.701, 2.397, 18.814], [1.507, 9.23, 21.966], [10.264, 7.551, 18.245], [3.104, 5.593, 20.033], [1.507, 7.757, 23.355], [3.324, 0.128, 20.17], [2.84, 4.184, 18.226], [8.509, 3.985, 21.969], [9.019, 3.123, 19.379], [4.186, 8.951, 16.279], [6.813, 6.359, 18.153], [8.362, 9.845, 15.983], [5.016, 1.259, 21.774], [8.508, 6.512, 21.768], [3.255, 8.906, 23.785], [6.701, 0.191, 20.145], [9.479, 4.731, 17.818], [2.088, 8.705, 17.013], [7.448, 4.285, 18.43], [1.508, 2.511, 23.36], [6.707, 6.712, 16.262], [5.007, 7.759, 23.358], [10.325, 9.685, 16.119], [2.726, 3.178, 16.622], [10.26, 5.096, 22.252], [3.258, 6.463, 23.727], [1.512, 6.507, 21.769], [10.256, 8.907, 23.782], [3.258, 10.344, 22.257], [0.287, 9.536, 18.092], [6.757, 6.466, 23.726], [6.758, 8.908, 23.784], [8.509, 1.264, 21.774], [1.651, 1.555, 19.701], [1.51, 3.978, 21.965], [6.569, 8.794, 16.071], [3.259, 3.657, 23.782], [3.259, 5.096, 22.252], [8.507, 7.762, 23.353], [5.01, 2.512, 23.356], [3.26, 1.215, 23.726], [8.37, 1.145, 19.549], [1.504, 1.257, 21.777], [4.686, 7.962, 19.028], [1.739, 8.582, 19.447], [6.758, 10.35, 22.259], [10.334, 6.305, 16.652], [7.583, 1.163, 15.922], [5.223, 8.884, 14.093], [8.508, 2.512, 23.36], [10.382, 5.137, 20.054], [10.35, 0.342, 19.944], [6.762, 1.217, 23.734], [8.63, 7.062, 15.909], [5.551, 2.449, 16.087], [1.261, 6.638, 19.613], [4.738, 4.229, 14.97], [0.875, 3.277, 18.917], [1.775, 0.534, 17.992], [6.265, 1.291, 15.822], [2.846, 9.166, 15.981], [8.825, 9.996, 13.935], [6.798, 4.497, 16.292], [1.606, 5.765, 17.815], [5.342, 9.347, 15.438], [6.369, 3.067, 12.928], [3.462, 1.362, 16.213], [4.504, 0.547, 17.97], [0.622, 0.018, 14.125], [4.196, 5.492, 14.866], [10.125, 4.054, 19.061], [4.936, 6.5, 15.353], [5.728, 3.8, 15.786], [4.767, 4.729, 18.184], [3.651, 2.457, 13.085], [0.266, 1.959, 14.883]]}, "structure_after_r2SCAN": {"cell_angstrom": [10.5, 10.5, 29.0], "elements": "O O O O O O Si Si O Si Si O Si Si O O O Si O O O O O Si O Si O O O O O O Si O O Si Si Si O Si O O O O Si O O O Si O O Si Si Si O Si O O O Si O Si O O O Si O O O Si O O O Hf O Hf O O Hf O O O O O Hf Hf O O O O O O Hf O Hf O O O O Hf O O O O O O Hf Hf Hf Hf O O Hf O O O Hf Hf O O O Hf O O O Hf Hf Hf O Hf O O O Hf Hf O O Hf O O O O O Hf O O O B B O O O B O Lu O Lu B B O B O O O", "tags": "01001011010111000000111110000110010111011001010100001110001000111111111121122112221212221211211211112221111212112222212221212222212112111211211111111111111111111111", "positions_angstrom": [[6.141, 8.973, 7.51], [5.155, 0.545, 15.395], [9.391, 1.949, 9.27], [10.166, 5.298, 6.464], [1.0, 7.787, 10.114], [6.963, 2.756, 8.623], [8.337, 3.211, 9.4], [8.786, 9.384, 12.448], [1.742, 6.793, 5.692], [4.387, 8.692, 10.647], [8.683, 5.002, 7.07], [8.696, 0.091, 11.342], [7.817, 3.809, 12.531], [1.327, 6.138, 14.108], [5.403, 3.307, 6.665], [3.148, 7.397, 7.869], [1.824, 9.548, 8.193], [3.17, 6.574, 6.464], [3.683, 3.306, 8.643], [4.172, 9.455, 9.26], [5.807, 9.026, 11.377], [4.969, 2.173, 10.807], [9.367, 6.614, 11.042], [3.894, 3.252, 10.238], [4.246, 7.118, 10.369], [0.199, 6.823, 6.214], [8.494, 9.266, 6.786], [4.538, 7.1, 5.736], [6.724, 8.22, 5.215], [2.45, 2.894, 10.82], [0.273, 4.966, 14.752], [7.877, 6.436, 6.849], [0.592, 8.653, 8.78], [1.234, 3.591, 12.941], [10.077, 9.801, 9.264], [9.017, 0.392, 9.762], [0.235, 7.394, 11.493], [5.001, 9.67, 12.674], [7.638, 0.006, 9.024], [7.866, 6.622, 11.674], [2.883, 5.778, 14.262], [3.407, 5.007, 6.716], [8.854, 4.558, 8.644], [1.069, 6.489, 12.531], [5.357, 8.448, 6.153], [7.68, 5.426, 12.764], [4.016, 9.436, 6.495], [3.546, 9.339, 11.916], [8.147, 7.855, 6.004], [7.968, 3.675, 6.385], [6.979, 1.038, 6.677], [7.304, 10.127, 7.498], [2.172, 2.408, 12.341], [5.234, 5.878, 10.088], [5.595, 0.655, 12.801], [4.506, 4.257, 7.632], [0.11, 7.644, 7.616], [5.345, 5.358, 8.545], [7.826, 8.07, 12.428], [3.329, 9.028, 7.944], [9.567, 7.525, 5.236], [6.842, 2.643, 7.013], [8.074, 3.524, 10.954], [9.069, 3.34, 13.432], [2.381, 10.335, 15.056], [5.171, 2.145, 12.422], [4.516, 4.643, 10.844], [0.847, 7.328, 15.077], [6.723, 6.331, 10.562], [0.079, 3.444, 14.079], [10.319, 8.783, 12.29], [1.437, 1.018, 12.476], [10.127, 4.033, 23.709], [3.332, 9.648, 18.46], [8.621, 10.597, 17.964], [10.126, 10.724, 22.184], [4.876, 9.606, 21.896], [6.594, 5.307, 20.098], [5.013, 6.496, 19.499], [4.875, 6.884, 21.697], [4.876, 4.354, 21.887], [6.624, 4.034, 23.706], [3.262, 3.025, 19.5], [8.376, 9.609, 21.891], [4.937, 1.788, 19.549], [6.626, 5.472, 22.177], [10.128, 6.84, 23.649], [10.124, 1.59, 23.661], [6.576, 2.733, 18.73], [1.375, 9.604, 21.892], [10.148, 7.88, 18.238], [2.989, 5.95, 19.959], [1.375, 8.132, 23.281], [3.201, 0.49, 20.093], [2.747, 4.532, 18.142], [8.377, 4.359, 21.895], [8.902, 3.46, 19.289], [4.036, 9.18, 16.284], [6.702, 6.694, 18.085], [8.258, 9.939, 15.977], [4.884, 1.633, 21.7], [8.376, 6.886, 21.694], [3.123, 9.28, 23.711], [6.568, 0.551, 20.07], [9.365, 5.085, 17.734], [1.94, 8.956, 17.012], [7.325, 4.612, 18.377], [1.376, 2.885, 23.286], [6.586, 6.998, 16.208], [4.875, 8.133, 23.284], [10.239, 9.926, 16.111], [2.723, 3.547, 16.528], [10.128, 5.47, 22.178], [3.126, 6.837, 23.653], [1.38, 6.881, 21.695], [10.124, 9.281, 23.708], [3.126, 10.718, 22.183], [0.172, 9.875, 18.075], [6.625, 6.84, 23.652], [6.626, 9.282, 23.71], [8.377, 1.638, 21.7], [1.53, 1.91, 19.624], [1.378, 4.352, 21.891], [6.381, 9.058, 16.085], [3.127, 4.031, 23.708], [3.127, 5.47, 22.178], [8.375, 8.136, 23.279], [4.877, 2.886, 23.282], [3.128, 1.589, 23.652], [8.239, 1.474, 19.464], [1.372, 1.632, 21.703], [4.596, 8.335, 19.021], [1.63, 8.93, 19.422], [6.626, 10.724, 22.185], [10.235, 6.667, 16.646], [7.429, 1.231, 15.735], [5.084, 9.013, 14.112], [8.376, 2.886, 23.286], [10.262, 5.477, 19.97], [10.228, 0.711, 19.874], [6.63, 1.591, 23.66], [8.515, 7.547, 15.918], [5.513, 2.69, 15.94], [1.157, 6.987, 19.562], [4.785, 4.485, 14.76], [0.76, 3.624, 18.824], [1.657, 0.865, 17.918], [6.127, 1.471, 15.684], [2.704, 9.393, 15.974], [8.762, 10.052, 13.914], [6.727, 4.768, 16.225], [1.487, 6.109, 17.747], [5.172, 9.575, 15.43], [6.412, 3.083, 12.927], [3.277, 1.658, 16.098], [4.368, 0.887, 17.885], [0.498, 0.159, 14.127], [4.131, 5.703, 14.817], [10.011, 4.398, 18.978], [4.786, 6.711, 15.416], [5.715, 4.035, 15.64], [4.67, 5.074, 18.132], [3.684, 2.416, 13.094], [0.355, 2.126, 14.939]]}, "run_times": ["melt and quench of 2 cells with the learned potential PET-MAD, 64 runs (164 atoms): 1,990 to 3,538 s each on 4 vCPUs (AMD EPYC, Intel Xeon).", "r²SCAN relaxation, 128 runs (164 atoms): 103 to 1,039 s each on 16 vCPUs (AMD EPYC, Intel Xeon).", "HSE06 single point, 4 runs (164 atoms): 439 to 869 s each on 16 vCPUs (AMD EPYC, Intel Xeon)."]}